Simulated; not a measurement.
{"formula": "RhGeTe", "space_group": "Pbca", "property": "orbital make-up of the electronic states", "method": {"name": "r²SCAN, with Löwdin's projections of the states", "program": "our DFT code", "known_error": "In our tests on 61 crystals, our DFT code and VASP agreed within 0.05 eV on a centre and 1 point on a share nine times in ten, but another choice of orbitals often changes a share by 10 to 60% of itself, and typically moves a centre by 0.1 eV, or by 0.3 for an early metal's d and 0.7 for a metal's p."}, "notes": ["Our DFT code projects the states on free atoms' orbitals, made orthogonal by Löwdin's method, and our own script averages over energy, so counts and shares are approximate.", "A shell's centre is the mean energy of the middle 80% of its filled states, over all its element's atoms, and its marks are the means around their 10% and 90% points. Its count includes its share of the bonds, so a formally empty shell has one too.", "Energies are from the valence-band top, and states are counted down to −12 eV, or −17 for Ge 4s, Ge 4p, Te 5s and Te 5p. A shell may have gaps between its marks, so its centre is a mean and needn't be a level. Weight in a distant band can pull a mark far out, and the centre too.", "The shares of the highest filled and the lowest empty state are means over any states that are degenerate with them. Those within 0.3 eV can differ, since a flatter band nearby can outweigh that state.", "The rest of the states lies in shells that aren't named, such as most elements' outer s, or in no orbital, as between the atoms. Most metals' empty p shells aren't projected on, so their neighbours' counts and shares take in part of that weight.", "These states are calculated without spin–orbit coupling, which would split Te 5p."], "caution": "The crystal's structure or ground state is in some doubt; see the notes after the results.", "structure": {"cell": {"a": 6.39, "b": 6.423, "c": 11.611}, "sites": [["Rh", "8c", 0.0035, 0.1126, 0.1105], ["Ge", "8c", 0.1549, 0.7322, 0.5699], ["Te", "8c", 0.1161, 0.5022, 0.8261]], "relaxed_in": "r²SCAN", "starting_structure": "a calculated one from the Materials Project"}, "values": {"filled_shells": {"Rh 4d": {"electrons_per_atom": 8.3, "centre_eV": -2.63, "lower_mark_eV": -4.9, "upper_mark_eV": -1.1}, "Ge 4s": {"electrons_per_atom": 1.5, "centre_eV": -8.13, "lower_mark_eV": -10.3, "upper_mark_eV": -3.2}, "Ge 4p": {"electrons_per_atom": 2.5, "centre_eV": -3.09, "lower_mark_eV": -7.7, "upper_mark_eV": -0.7}, "Te 5s": {"electrons_per_atom": 1.7, "centre_eV": -11.53, "lower_mark_eV": -12.8, "upper_mark_eV": -6.5}, "Te 5p": {"electrons_per_atom": 4.0, "centre_eV": -3.28, "lower_mark_eV": -6.3, "upper_mark_eV": -0.7}}, "shares_within_0.3_eV_of_the_valence_band_top_percent": {"Te 5p": 42, "Ge 4p": 29, "Rh 4d": 21, "Ge 4s": 2, "Te 5s": 1, "the rest": 4}, "shares_within_0.3_eV_of_the_conduction_band_bottom_percent": {"Rh 4d": 43, "Te 5p": 31, "Ge 4p": 9, "Ge 4s": 7, "Te 5s": 3, "the rest": 6}, "shares_of_the_highest_filled_state_percent": {"Te 5p": 47, "Ge 4p": 29, "Rh 4d": 17, "Ge 4s": 2, "Te 5s": 1, "the rest": 4}, "shares_of_the_lowest_empty_state_percent": {"Rh 4d": 44, "Te 5p": 34, "Ge 4s": 7, "Ge 4p": 6, "Te 5s": 3, "the rest": 6}}, "ground_state": {"method": "r²SCAN", "program": "our DFT code", "energy_above_hull_meV_per_atom": 0, "magnetic_order": "none"}, "notes_on_the_results": {"notes": ["The remaining notes are on the crystal's structure and ground state.", "The ground state's band edges weren't searched for again with spin–orbit coupling, so its gap with that may be too wide.", "In r²SCAN, a gap as narrow as this crystal's is often half the real one, or less."]}, "run_times": {"this_property": ["Our DFT code, r²SCAN single point with density of states (24 atoms, 75 k-points, 405-point k-mesh for the density of states): 59 s on 16 vCPUs (AMD EPYC)."]}}